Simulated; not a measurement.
{"formula": "Gd2WO6", "space_group": "P2_12_12_1", "property": "a calculation that gave no result", "of": {"calculation": "a search for hops corrected by DFT", "settings": {"ion": "O", "by": "interstitial", "charge": 0, "directions": 1}}, "method": {"name": "a search for hops corrected by DFT, for the crystal as relaxed in r²SCAN", "program": "UPET 0.3.1, and the DFT code"}, "notes": ["The remaining notes are on the crystal's structure and ground state.", "A real form can lie above another if it is made at high pressure or temperature. DFT can also misrank two forms, as r²SCAN puts rutile above anatase, and hcp Co above bcc.", "In a wide-gap oxide of Ti, V, Nb, Ta, Mo or W, the gap in r²SCAN is typically 0 to 15% below the measured edge of absorption, by our tests.", "r²SCAN can choose the wrong magnetic order, or give one to a crystal that really has none."], "caution": "The crystal's structure or ground state is in some doubt; see the notes after the results.", "structure": {"cell": {"a": 5.286, "b": 9.15, "c": 10.015}, "sites": [["Gd", "4a", 0.0218, 0.1037, 0.4648], ["Gd", "4a", 0.0342, 0.2194, 0.8711], ["W", "4a", 0.0405, 0.4954, 0.3482], ["O", "4a", 0.077, 0.8464, 0.0288], ["O", "4a", 0.1731, 0.9519, 0.2924], ["O", "4a", 0.1872, 0.6364, 0.8201], ["O", "4a", 0.1897, 0.6383, 0.2379], ["O", "4a", 0.226, 0.112, 0.0668], ["O", "4a", 0.2495, 0.5897, 0.492]], "relaxed_in": "r²SCAN", "starting_structure": "a calculated one from the Materials Project"}, "ground_state": {"method": "r²SCAN", "program": "dft", "energy_above_hull_meV_per_atom": 8, "magnetic_order": "antiferromagnetic", "kind_of_order_is_decided_in_this_method": false}, "notes_on_the_results": {"notes": ["No barrier is given for interstitial O in a neutral cell, since DFT didn't settle the saddle in 10 steps from the learned potential's structure. The search ran in the learned potential PET-OMat, in a supercell of 72 atoms that repeats every 10.6 Å, with the crystal's lattice held. The supercell is neutral, but its interstitial may pass charge to the crystal's bands, and a real one may be charged. As the potential relaxes it in this supercell, without DFT, the interstitial can rest in several forms. Form A is at (0.07, 0.69, 0.26), with 1 W at 2.08 Å and 1 O at 1.50 Å. Form B, which is 0.13 eV higher, is at (0.00, 0.38, 0.54), with 1 W at 2.22 Å and 1 O at 1.50 Å. Form C, which is 0.13 eV higher, is at (0.19, 0.29, 0.28), with 1 W at 2.18 Å and 1 O at 1.49 Å. Form D, which is 0.19 eV higher, is at (0.36, 0.26, 0.34), with 1 O at 1.47 Å. Form E, which is 0.22 eV higher, is at (0.06, 0.89, 0.32), with 1 W at 2.08 Å and 1 O at 1.50 Å. Form F, which is 0.31 eV higher, is at (0.35, 0.03, 0.32), with 1 O at 1.48 Å. Form G, which is 0.35 eV higher, is a pair of O atoms 2.06 Å apart that share one O2 site. Form H, which is 0.35 eV higher, is a pair of O atoms 2.06 Å apart that share one O4 site. Form I, which is 0.41 eV higher, is at (0.11, 0.20, 0.15), with 1 W at 2.10 Å and 1 O at 1.49 Å. Form K, which is 0.62 eV higher, is a pair of O atoms 2.02 Å apart that share one O3 site. Form L, which is 0.77 eV higher, is at (0.34, 0.06, 0.15), with 1 W at 2.17 Å and 1 O at 1.48 Å. Form J is 0.53 eV higher and M is 0.87 eV higher. In r²SCAN, form A is the lowest, and form H is as low, form B is 0.08 eV higher, form C is 0.17 eV higher, form K is 0.17 eV higher, form D is 0.20 eV higher, form E is 0.27 eV higher, form G is 0.27 eV higher, form F is 0.41 eV higher, form I is 0.45 eV higher and form J is 0.61 eV higher. Energies are counted from the interstitial's lowest form, and the potential's values, in the same supercell, are in brackets. Those values, all of the potential's other figures below and the lengths of the hops come from structures that the potential relaxed and DFT didn't. The interstitial's hops calculated in r²SCAN are one from form K to form G, in which 3 atoms move together, by 1.53, 0.97 and 0.76 Å, with its saddle at 1.33 eV (0.73); one from form A to form E, in which 2 atoms move together, by 2.60 and 0.85 Å, at 1.45 eV (0.71); one from form E to form G, of 0.97 Å, at 1.91 eV (0.61); one from form K to form E, in which 3 atoms move, but not in step, by 2.53, 1.28 and 0.85 Å, at 1.99 eV (0.67). DFT's steps broke off before they had settled the saddle at 1.91 eV, the saddle at 1.45 eV and the saddle at 1.99 eV, so each of those energies is only the last step's, and is no result. The potential's own energies, on structures that it relaxed and DFT didn't, give 0.73 eV in this supercell. DFT has no energy for the saddle that limits the path, so none of its figures counts as a value. The potential's own figures are also in doubt, since the interstitial's forms shift against each other by 0.31 eV between supercells of 72 and 288 atoms. Within one search, any second potential only recalculates the energies, with no atom moved, and its figures aren't given here.", "The remaining notes are on the crystal's structure and ground state.", "The crystal lies 8 meV per atom above another structure of this formula, one built by analogy with a form of Sm₂WO₆, in space group P2/c.", "The magnetic order is undecided, since the lowest states are too close to rank with confidence."]}, "run_times": {"this_calculation": ["The learned potential PET-OMat, relaxations and nudged elastic bands for an interstitial's hops, then single points of the smaller cell in MACE-MPA-0 (73 atoms, at least 46 paths, minima and saddles relaxed again with 289 atoms): 4.0 h on 16 vCPUs (Intel Xeon).", "The learned potential PET-OMat, finite-difference Hessian to precondition DFT's steps, 15 runs (73 atoms): 53 to 69 s each on 4 vCPUs (AMD EPYC), summing to 15 min.", "r²SCAN single point, 84 runs (73 atoms, 1 k-point, spin-polarised): 41 s to 2.0 min each on 4 vCPUs (AMD EPYC), summing to 98 min.", "Together these used 71 vCPU-hours."]}}